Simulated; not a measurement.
{"material": "Imm2 Cu₂SnTe₃(010) on P6₃/mcm Y₅Si₃(10-10)", "family": "joints between two conductors", "design": {"substrate": "Y5Si3", "film": "Cu2SnTe3", "fit": 1}, "method": "One abrupt interface between two stoichiometric slabs in vacuum, at 0 K, with the film strained to the substrate. Indices are on the axes of each space group's standard setting. Each crystal was relaxed beforehand in r²SCAN+rVV10 in VASP. The learned potential PET-MAD ranked its faces and endings, and with D3 chose the arrangement, and but for magnetic metals and some other magnets set the film's thinning and inner displacements and each slab's far face, which DFT holds as they are. r²SCAN+rVV10 in our DFT code (PAW, 480 eV, dipole correction) relaxed up to 6 Å on each side of the interface, and the same atoms of each slab alone, for up to three pairs of endings. The values are those of the pair with the highest work of separation less the cost of its two cuts, which is the potential's less what the bare slabs gain in DFT.", "check_against_measurements": {"summary": "The works were compared with published values for 30 pairs. The 6 pairs of solid elements, whose values rest on estimated surface energies, were 0.27 J/m² off (root mean square), but the 24 of a metal on a carbide, nitride or boride, mostly measured as liquid drops and then raised by 28% (the median by which the solid metals' calculated surface energies exceed their liquids' measured surface tensions), were 1.3 J/m² too high on average, and their differences hardly beat predicting none (1.15 against 1.26 J/m²). The work functions of 41 faces, nearly all of elements, were 0.31 eV off, and 0.11 eV too low on average. Works between other compounds, and the distance, are unchecked. About a fifth of the library was added after this comparison: most of its magnets, ordered alloys and semimetals, every crystal of over 24 atoms, and those with Pr, Nd or a noble gas.", "properties": {"work of separation": {"bar": "missed, with an error in a change of 1.18 J/m², against a bar of 0.45 and 1.44 for predicting no change", "least_change_taken_as_resolved": "1.45 J/m²"}, "contact potential": {"bar": "missed, with an error in a change of 0.41 eV, against a bar of 0.30 and 0.82 for predicting no change", "least_change_taken_as_resolved": "0.45 eV"}}}, "warnings": ["Nothing tests how far the two crystals would react in time, or whether this interface could be grown. Other faces, endings or oxygen contents can give very different values."], "caution": "Some of these results are doubtful; see the notes after them.", "substrate": {"formula": "Y5Si3", "space_group": "P6_3/mcm", "lattice_lengths_A": [8.437, 8.437, 6.378], "face": "(10-10)", "cells_in_the_ending": 1, "outer_planes_before_relaxing": "Y₂, Y₂ at 0.7 Å, Si₂ at 1.1 Å, Si₂ at 2.6 Å", "on_the_relaxed_bare_face": "each element's outermost atom lies at a depth of 0.0 Å for Y and 0.8 Å for Si", "bare_work_function_eV": 2.99}, "film": {"formula": "Cu2SnTe3", "space_group": "Imm2", "lattice_lengths_A": [4.349, 12.919, 6.039], "face": "(010)", "cells_in_the_ending": 1, "outer_planes_before_relaxing": "CuTe, SnTe at 2.3 Å", "on_the_relaxed_bare_face": "each element's outermost atom lies at a depth of 0.0 Å for Te, 0.7 Å for Cu and 2.4 Å for Sn", "note": "The lattice lengths are the unstrained crystal's, and the bare levels the strained film's.", "bare_work_function_eV": 4.67}, "fit": "6 cells of Cu₂SnTe₃(010) on 3 of Y₅Si₃(10-10), with [201] along [1-213], in 161.4 Å² and 168 atoms; the film is strained by +4.0% and −1.5% in the plane and −0.6% along its normal", "values": {"work_of_separation_J_per_m2": 2.25, "shortest_distance_across_A": 2.31, "contact_potential_eV": 1.67}, "standard_errors": {}, "definitions": {"work_of_separation_J_per_m2": "The energy to part the interface into two relaxed slabs, with the film still strained.", "shortest_distance_across_A": "The shortest distance between an atom of the substrate and one of the film.", "contact_potential_eV": "The film's work function less the substrate's, on the bare faces that join."}, "search": ["the learned potential PET-MAD, with D3's dispersion, relaxed 30 placings of 3 pairs of endings, and has a work of separation of 2.25 J/m² for this one", "Y₅Si₃ ends, before relaxing and in one cell of its face, in Y₂, Y₂ at 0.7 Å, Si₂ at 1.1 Å, Si₂ at 2.6 Å", "Cu₂SnTe₃ ends, before relaxing and in one cell of its face, in CuTe, SnTe at 2.3 Å"], "other_endings": ["in the same DFT with Y₅Si₃ ending in Y₂Si₂, Y₂ at 1.8 Å, Y₂ at 2.4 Å, Si₂ at 2.9 Å, which ranks 0.33 J/m² behind: contact potential +1.60 eV and work of separation 1.92 J/m², with a bare work function of 3.07 eV for Y₅Si₃ and Cu–Si nearest across (its joined cell's furthest atom, of Cu, moved 3.24 Å; less sure, for a rearranged joined cell, the start of a reaction or of mixing and a slab that may have changed form)", "in the same DFT with Y₅Si₃ ending in Si₂, Y₂ at 0.4 Å, Y₂ at 1.1 Å, Y₂Si₂ at 2.9 Å, which ranks 0.69 J/m² behind: contact potential +0.34 eV and work of separation 1.58 J/m², with a bare work function of 4.34 eV for Y₅Si₃ and Cu–Si nearest across (its joined cell's furthest atom, of Te, moved 2.89 Å; less sure, for a rearranged joined cell)"], "bonding": "shortest distance across 2.31 Å (Cu–Si, the film's atom first); contacts within 1.17 times their covalent radii and 0.7 Å of both atoms' shortest: Cu–Si 2.5 per nm² at 2.31–2.45 Å, Cu–Y 9.3 per nm² at 2.80–3.17 Å, Te–Y 14.2 per nm² at 2.83–3.41 Å, Te–Si 0.6 per nm² at 2.84 Å, Sn–Y 1.2 per nm² at 3.34–3.56 Å", "structure": {"cell_A": [[6.378, 8.437, 0.0], [-12.756, 8.437, 0.0], [0.0, 0.0, 38.4]], "symbols": "Y Y Si Si Y Y Y Y Si Si Si Si Y Y Y Y Y Y Si Si Y Y Y Y Si Si Si Si Y Y Y Y Y Y Si Si Y Y Y Y Si Si Si Si Y Y Y Y Y Y Si Si Y Y Y Y Si Si Si Si Y Y Y Y Y Y Si Si Y Y Y Y Si Si Si Si Y Y Y Y Y Y Si Si Y Y Y Y Si Si Si Si Y Y Y Y Te Cu Sn Te Cu Te Te Cu Sn Te Cu Te Te Cu Sn Te Cu Te Te Cu Sn Te Cu Te Te Cu Sn Te Cu Te Te Cu Sn Te Cu Te Te Cu Sn Te Cu Te Te Cu Sn Te Cu Te Te Cu Sn Te Cu Te Te Cu Sn Te Cu Te Te Cu Sn Te Cu Te Te Cu Sn Te Cu Te", "substrate_atoms": 96, "positions_from_the_learned_potential_A": [[-4.8, 10.84, 6.58], [-7.97, 6.04, 6.58], [-4.79, 13.65, 6.78], [-1.6, 11.65, 6.77], [-11.16, 7.4, 8.42], [-1.6, 9.47, 8.41], [-3.19, 12.66, 9.11], [-6.38, 12.65, 9.11], [-7.97, 6.79, 9.4], [-4.78, 10.08, 9.4], [-4.78, 14.33, 11.07], [-1.59, 10.98, 11.07], [-9.57, 8.44, 11.49], [-6.38, 16.87, 11.49], [-1.59, 13.68, 12.15], [-4.78, 11.63, 12.15], [-4.78, 14.71, 13.93], [-1.59, 10.6, 13.93], [-4.78, 9.33, 13.93], [-7.97, 7.54, 13.93], [-4.7, 11.66, 15.69], [-7.88, 5.23, 15.74], [-3.15, 8.21, 16.34], [-6.39, 8.61, 16.37], [-1.96, 10.91, 16.96], [-5.03, 14.32, 16.83], [-4.22, 10.17, 18.16], [-7.95, 6.93, 18.31], [-3.18, 13.03, 18.71], [-6.42, 12.02, 18.96], [-1.89, 9.05, 19.58], [-5.31, 15.85, 19.48], [1.58, 2.4, 6.58], [-7.97, 14.47, 6.58], [1.59, 5.21, 6.78], [-7.98, 11.65, 6.77], [1.59, 7.4, 8.42], [-7.97, 9.47, 8.41], [-9.57, 12.66, 9.11], [0.0, 4.22, 9.11], [4.78, 6.79, 9.4], [-11.16, 10.08, 9.4], [1.59, 5.89, 11.07], [-7.97, 10.98, 11.07], [3.19, 8.44, 11.49], [0.0, 8.44, 11.49], [-7.97, 13.68, 12.15], [1.59, 3.19, 12.15], [1.59, 6.27, 13.93], [-7.97, 10.6, 13.93], [-11.16, 9.33, 13.93], [4.78, 7.54, 13.93], [1.65, 3.19, 15.64], [-7.75, 13.64, 15.63], [-9.64, 8.27, 16.36], [-0.08, 0.16, 16.31], [-8.08, 10.92, 16.8], [1.17, 6.02, 16.86], [-11.17, 9.96, 18.19], [4.81, 6.87, 18.3], [3.24, 4.51, 18.2], [0.2, 3.93, 18.75], [-8.81, 9.47, 19.79], [1.66, 7.45, 19.5], [1.58, 10.84, 6.58], [-1.59, 6.04, 6.58], [-4.79, 5.21, 6.78], [-1.6, 3.22, 6.77], [-4.79, 7.4, 8.42], [4.78, 9.47, 8.41], [-3.19, 4.22, 9.11], [0.0, 12.65, 9.11], [-1.59, 6.79, 9.4], [1.6, 10.08, 9.4], [-4.78, 5.89, 11.07], [-1.59, 2.54, 11.07], [-3.19, 8.44, 11.49], [-6.38, 8.44, 11.49], [-1.59, 5.25, 12.15], [-4.78, 3.19, 12.15], [-4.78, 6.27, 13.93], [-1.59, 2.16, 13.93], [1.59, 9.33, 13.93], [-1.59, 7.54, 13.93], [-4.61, 3.29, 15.65], [-1.49, 5.19, 15.65], [3.17, 8.22, 16.34], [0.04, 8.77, 16.33], [-1.86, 2.55, 16.87], [-4.92, 5.95, 16.84], [2.19, 10.3, 18.15], [-0.89, 6.68, 18.1], [-3.05, 4.72, 18.81], [0.07, 12.49, 18.67], [4.63, 9.48, 19.58], [-5.34, 7.49, 19.51], [-10.27, 8.38, 31.82], [-6.32, 4.39, 31.14], [-9.71, 7.12, 29.45], [-4.87, 13.16, 29.43], [-4.34, 11.88, 27.24], [-10.31, 8.54, 27.13], [-4.84, 13.41, 25.24], [-9.64, 7.11, 25.05], [-0.54, 12.49, 24.14], [-9.94, 8.5, 22.68], [-9.37, 6.81, 20.87], [-7.25, 5.47, 21.43], [-6.02, 9.79, 31.82], [-2.07, 5.8, 31.14], [-5.46, 8.52, 29.45], [-6.99, 6.13, 29.43], [-6.47, 4.85, 27.24], [-6.05, 9.95, 27.13], [-7.12, 6.61, 25.36], [-5.16, 8.26, 25.41], [-1.74, 5.43, 24.13], [-6.27, 9.72, 21.28], [-4.05, 10.84, 20.44], [-3.14, 6.93, 21.38], [4.61, 6.98, 31.82], [-4.2, 11.42, 31.14], [-7.58, 14.15, 29.45], [-9.12, 11.75, 29.43], [-8.6, 10.47, 27.24], [4.58, 7.14, 27.13], [-9.48, 12.04, 25.4], [-7.44, 13.77, 25.51], [-4.95, 10.59, 24.09], [4.95, 6.66, 23.02], [-8.06, 14.53, 20.47], [-4.88, 13.36, 21.19], [-3.89, 4.16, 31.82], [0.06, 0.17, 31.14], [-3.33, 2.9, 29.45], [1.51, 8.94, 29.43], [2.03, 7.66, 27.24], [-3.93, 4.32, 27.13], [1.52, 9.08, 25.16], [-3.14, 2.59, 25.34], [-0.0, 0.73, 22.41], [-4.17, 3.94, 23.32], [-4.71, 5.09, 21.08], [-1.39, 3.55, 21.16], [0.36, 5.57, 31.82], [-8.45, 10.02, 31.14], [0.92, 4.3, 29.45], [-0.62, 1.91, 29.43], [-0.09, 0.63, 27.24], [0.32, 5.73, 27.13], [-0.64, 1.91, 25.02], [0.66, 4.04, 25.29], [-7.53, 12.14, 23.36], [0.86, 6.3, 22.26], [-0.78, 6.15, 20.42], [-9.38, 12.22, 20.98], [-1.77, 11.19, 31.82], [2.18, 7.21, 31.14], [-1.21, 9.93, 29.45], [-2.74, 7.53, 29.43], [-2.22, 6.25, 27.24], [-1.8, 11.36, 27.13], [-2.66, 7.87, 25.34], [-0.95, 9.87, 25.17], [2.7, 8.51, 22.56], [-2.41, 10.2, 22.64], [-1.73, 11.59, 20.69], [0.7, 10.21, 20.55]], "relaxed_positions_A": [[-4.8, 10.84, 6.58], [-7.97, 6.04, 6.58], [-4.79, 13.65, 6.78], [-1.6, 11.65, 6.77], [-11.16, 7.4, 8.42], [-1.6, 9.47, 8.41], [-3.19, 12.66, 9.11], [-6.38, 12.65, 9.11], [-7.97, 6.79, 9.4], [-4.78, 10.08, 9.4], [-4.78, 14.33, 11.07], [-1.59, 10.98, 11.07], [-9.57, 8.44, 11.49], [-6.38, 16.87, 11.49], [-1.59, 13.68, 12.15], [-4.78, 11.63, 12.15], [-4.78, 14.71, 13.93], [-1.59, 10.6, 13.93], [-4.78, 9.33, 13.93], [-7.97, 7.54, 13.93], [-4.73, 11.63, 15.71], [-7.91, 5.25, 15.76], [-3.18, 8.23, 16.36], [-6.41, 8.59, 16.4], [-1.99, 10.89, 16.95], [-5.03, 14.33, 16.85], [-4.27, 10.17, 18.18], [-8.02, 6.95, 18.3], [-3.19, 12.99, 18.7], [-6.43, 12.23, 18.96], [-1.92, 9.03, 19.62], [-5.24, 15.91, 19.57], [1.58, 2.4, 6.58], [-7.97, 14.47, 6.58], [1.59, 5.21, 6.78], [-7.98, 11.65, 6.77], [1.59, 7.4, 8.42], [-7.97, 9.47, 8.41], [-9.57, 12.66, 9.11], [0.0, 4.22, 9.11], [4.78, 6.79, 9.4], [-11.16, 10.08, 9.4], [1.59, 5.89, 11.07], [-7.97, 10.98, 11.07], [3.19, 8.44, 11.49], [0.0, 8.44, 11.49], [-7.97, 13.68, 12.15], [1.59, 3.19, 12.15], [1.59, 6.27, 13.93], [-7.97, 10.6, 13.93], [-11.16, 9.33, 13.93], [4.78, 7.54, 13.93], [1.65, 3.19, 15.64], [-7.74, 13.67, 15.65], [-9.66, 8.33, 16.33], [-0.09, 0.14, 16.29], [-8.06, 10.94, 16.82], [1.13, 6.05, 16.87], [-11.24, 9.97, 18.18], [4.88, 6.85, 18.28], [3.21, 4.55, 18.2], [0.12, 3.93, 18.68], [-8.77, 9.62, 19.64], [1.63, 7.45, 19.54], [1.58, 10.84, 6.58], [-1.59, 6.04, 6.58], [-4.79, 5.21, 6.78], [-1.6, 3.22, 6.77], [-4.79, 7.4, 8.42], [4.78, 9.47, 8.41], [-3.19, 4.22, 9.11], [0.0, 12.65, 9.11], [-1.59, 6.79, 9.4], [1.6, 10.08, 9.4], [-4.78, 5.89, 11.07], [-1.59, 2.54, 11.07], [-3.19, 8.44, 11.49], [-6.38, 8.44, 11.49], [-1.59, 5.25, 12.15], [-4.78, 3.19, 12.15], [-4.78, 6.27, 13.93], [-1.59, 2.16, 13.93], [1.59, 9.33, 13.93], [-1.59, 7.54, 13.93], [-4.62, 3.26, 15.66], [-1.53, 5.21, 15.67], [3.14, 8.2, 16.32], [0.01, 8.77, 16.35], [-1.89, 2.53, 16.89], [-4.91, 5.94, 16.87], [2.19, 10.26, 18.13], [-0.94, 6.68, 18.12], [-3.06, 4.67, 18.83], [0.04, 12.41, 18.6], [4.67, 9.49, 19.58], [-5.41, 7.43, 19.55], [-10.2, 8.35, 31.9], [-6.25, 4.36, 31.22], [-9.64, 7.09, 29.53], [-4.8, 13.13, 29.51], [-4.27, 11.85, 27.32], [-10.24, 8.51, 27.21], [-4.82, 13.29, 25.26], [-9.48, 6.7, 25.61], [-0.41, 12.42, 24.24], [-9.9, 8.56, 22.31], [-9.07, 6.83, 20.51], [-7.2, 5.41, 21.5], [-5.95, 9.76, 31.9], [-2.0, 5.77, 31.22], [-5.39, 8.49, 29.53], [-6.92, 6.1, 29.51], [-6.4, 4.82, 27.32], [-5.98, 9.92, 27.21], [-6.98, 6.56, 25.42], [-5.1, 8.28, 25.48], [-1.55, 5.33, 24.28], [-6.26, 9.77, 21.18], [-4.05, 10.9, 20.49], [-3.17, 6.92, 21.38], [4.68, 6.94, 31.9], [-4.13, 11.39, 31.22], [-7.51, 14.12, 29.53], [-9.05, 11.72, 29.51], [-8.52, 10.44, 27.32], [4.65, 7.11, 27.21], [-9.37, 11.98, 25.45], [-7.41, 13.77, 25.5], [-4.87, 10.51, 24.06], [4.93, 6.72, 23.08], [-8.14, 14.69, 20.5], [-4.78, 13.42, 21.23], [-3.82, 4.13, 31.9], [0.13, 0.14, 31.22], [-3.26, 2.87, 29.53], [1.58, 8.91, 29.51], [2.11, 7.63, 27.32], [-3.86, 4.29, 27.21], [1.54, 9.12, 25.32], [-3.05, 2.55, 25.42], [0.0, 0.7, 22.43], [-4.07, 3.9, 23.4], [-4.76, 4.97, 21.16], [-1.32, 3.55, 21.2], [0.43, 5.54, 31.9], [-8.38, 9.99, 31.22], [0.99, 4.27, 29.53], [-0.55, 1.88, 29.51], [-0.02, 0.6, 27.32], [0.39, 5.7, 27.21], [-0.56, 1.9, 25.09], [0.81, 3.96, 25.43], [-7.49, 12.09, 23.39], [0.82, 6.48, 22.33], [-0.9, 6.14, 20.43], [-9.45, 12.43, 20.98], [-1.7, 11.16, 31.9], [2.25, 7.17, 31.22], [-1.14, 9.9, 29.53], [-2.67, 7.5, 29.51], [-2.15, 6.22, 27.32], [-1.73, 11.32, 27.21], [-2.62, 7.81, 25.38], [-0.95, 9.84, 25.2], [2.7, 8.66, 22.71], [-2.36, 10.09, 22.68], [-1.71, 11.62, 20.81], [0.69, 10.25, 20.54]], "largest_force_eV_per_A": 0.07}, "notes_on_the_results": {"warnings": ["Cu₂SnTe₃ has few states at its Fermi level, which its faces, strain or doping can therefore move, and it's calculated without spin–orbit coupling.", "The joined cell has rearranged, moving an atom of Cu in Cu₂SnTe₃ by 2.9 Å, and another search could end elsewhere.", "The crystals have begun to react or mix, and the values include that. These atoms have lost at least half of their shortest bonds to their own crystal, and are bonded to the other: 1 Te of Cu₂SnTe₃ (from Sn to Y), 2 Te of Cu₂SnTe₃ (from Cu to Y) and 1 Te of Cu₂SnTe₃ (from Sn to Si).", "In the joined cell, through much of the slab of Cu₂SnTe₃, some distances between neighbours have changed by about 0.9 Å beyond any strain, so it may no longer have the structure that is named."]}, "run_times": ["structure search with the learned potential PET-MAD and D3 (168 atoms): 344 s on 16 vCPUs (AMD EPYC).", "r²SCAN+rVV10 relaxation of a slab in our DFT code, 7 runs (72 to 168 atoms): 90 to 1,153 s each on 16 vCPUs (Intel Xeon).", "r²SCAN+rVV10 single point of a slab in our DFT code, 3 runs (168 atoms): 485 to 555 s each on 60 vCPUs (AMD EPYC, Intel Xeon).", "r²SCAN+rVV10 single point of a slab in our DFT code, 5 runs (72 to 96 atoms): 188 to 619 s each on 16 vCPUs (Intel Xeon)."]}